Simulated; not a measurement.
{"formula": "AgHIBr", "space_group": "R3m", "property": "spin–orbit splittings at the band edges", "method": {"name": "r²SCAN with spin–orbit coupling", "program": "dft", "known_error": "In our tests on 11 semiconductors with no atom heavier than tellurium, r²SCAN's split-off energies were typically 5% under the measured ones (in Carrier and Wei, arXiv:cond-mat/0403409), while its gaps are usually too narrow, and its spin splittings have had only one test against measurement (Sakano et al., arXiv:1205.3005)."}, "notes": ["The bands, and so the gap, were made self-consistent with spin–orbit coupling, with no atom moved.", "Coordinates of k are in the reciprocal axes of the conventional cell.", "The remaining notes are on the crystal's structure and ground state.", "r²SCAN+rVV10 puts Cu's and Ag's filled d levels too high, so such a compound's gap is typically 1 to 2 eV too narrow, and can close.", "With spin–orbit coupling a gap in r²SCAN+rVV10 is usually too narrow, so it needn't be nearer the real one than the gap without."], "caution": "The crystal's structure or ground state is in some doubt; see the notes after the results.", "structure": {"cell": {"a": 4.482, "c": 20.592}, "sites": [["Ag", "3a", 0, 0, 0], ["H", "3a", 0, 0, 0.5019], ["I", "3a", 0, 0, 0.3894], ["Br", "3a", 0, 0, 0.5741]], "relaxed_in": "r²SCAN+rVV10", "starting_structure": "a calculated one from the Alexandria database"}, "values": {"r²SCAN_gap_without_the_coupling_eV": 2.37, "r²SCAN_gap_with_the_coupling_eV": 2.16, "valence_top_at": "Γ", "conduction_bottom_at": "near k = (0.01, 0, 0)", "valence_spin_splitting_meV": 0, "valence_spin_splitting_coefficient_α_eV_Å": "under 0.05", "conduction_spin_splitting_meV": 5, "conduction_spin_splitting_coefficient_α_eV_Å": 0.21}, "ground_state": {"method": "r²SCAN+rVV10", "program": "dft", "energy_above_hull_meV_per_atom": 86, "magnetic_order": "none"}, "notes_on_the_results": {"notes": ["Without the coupling, neither edge is a threefold level that lies clear of the other bands, so no split-off energy is given.", "Spins at the valence edge: the band's two branches lie within 1 meV of each other. Near Γ they have no splitting that is linear in k, or one with a coefficient under 0.05 eV Å.", "Spins at the conduction edge: the band's two branches lie 4.8 meV apart. The edge lies 0.011 Å⁻¹ from Γ, where time reversal makes them meet, and 1.0 meV lower than the band there. Near Γ they part by 2αk, with a linear coefficient α of 0.21 eV Å across [0 0 1] and next to nothing along it. The spins circle round the point at right angles to k, in Rashba's pattern. Their component along any one axis makes up at most 50% of their squared length, with each direction of k weighted by its splitting squared. Rashba's pattern makes up 100% of the spins' squared length, with the same weights.", "The remaining notes are on the crystal's structure and ground state.", "The crystal's relaxation moved far from the starting structure."]}, "run_times": {"this_property": ["r²SCAN single point, 2 runs (4 atoms): 5 s (108 k-points) and 8 s (338 k-points) on 4 vCPUs (Intel Xeon).", "r²SCAN single point with band energies, 2 runs (4 atoms, 108 k-points): 5 s (bands at 3 k-points) and 9 s (bands at 68 k-points) on 4 vCPUs (Intel Xeon).", "r²SCAN+SOC single point with band energies (4 atoms, 108 k-points, with a search for the band edges over many further k-points): 7 s on 16 vCPUs (Intel Xeon).", "Together these used 3.7 vCPU-minutes."]}}